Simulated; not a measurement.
{"formula": "Na2Hg3S4", "space_group": "Pbca", "property": "band gap", "method": {"name": "HSE06, without phonons or spin–orbit coupling, but for the values that name the coupling", "program": "dft", "known_error": "In our tests on 150 semiconductors to which it gave 1 to 4 eV, HSE06 missed the measured gap by 0.3 eV on average, and was up to about 1 eV too narrow in ionic ones."}, "notes": ["HSE06's band edges were sought on its k-mesh, at points where the ground state's bands lie at or near their edges, and where its own levels pointed to a narrower gap. So a place that symmetry doesn't fix is usually taken from those bands, and is only rough.", "The change that spin–orbit coupling makes to the gap is from HSE06 made self-consistent with it.", "Coordinates of k are in the reciprocal axes of the conventional cell."], "structure": {"cell": {"a": 7.444, "b": 14.014, "c": 8.293}, "sites": [["Na", "8c", 0.0664, 0.108, 0.3813], ["Hg", "4a", 0, 0, 0], ["Hg", "8c", 0.2325, 0.6917, 0.7273], ["S", "8c", 0.0104, 0.7317, 0.3984], ["S", "8c", 0.2372, 0.0154, 0.6554]], "relaxed_in": "r²SCAN", "starting_structure": "a calculated one from the Materials Project"}, "values": {"band_gap_eV": 2.21, "gap_type": "indirect, but nearly direct", "valence_top_at": "near k = (0, 0, 0.33)", "conduction_bottom_at": "Γ", "least_direct_gap_eV": 2.23, "least_direct_gap_at": "Γ", "band_gap_with_spin_orbit_eV": 2.22, "least_direct_gap_with_spin_orbit_eV": 2.23}, "ground_state": {"method": "r²SCAN", "program": "dft", "energy_above_hull_meV_per_atom": 0, "band_gap_eV": 1.66, "band_gap_with_spin_orbit_eV": 1.67, "magnetic_order": "none"}, "notes_on_the_results": {"notes": ["At their nearest, the two edges' k-points lie 0.25 Å⁻¹ apart."]}, "run_times": {"this_property": ["HSE06 single point with band energies (36 atoms, 12 k-points, bands at 7 k-points): 58 s on 32 vCPUs (AMD EPYC).", "HSE06 single point with band energies (36 atoms, 4 k-points, bands at 1 k-point): 28 s on 16 vCPUs (AMD EPYC).", "HSE06+SOC single point with band energies (36 atoms, 4 k-points, bands at 1 k-point): 1.9 min on 32 vCPUs (AMD EPYC).", "Together these used 98 vCPU-minutes."]}}